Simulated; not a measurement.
{"formula": "SrGaGe2", "space_group": "P-3m1", "property": "plasma frequency and Fermi velocity", "method": {"name": "r²SCAN", "program": "The DFT code and BoltzTraP2 26.3.1", "known_error": "In our tests on 28 metals, its plasma frequencies missed the measured ones by 13% in the median and were mostly too high, most of all in the magnets Fe and FeSn, at 1.7 and 2.6 times the measured."}, "notes": ["BoltzTraP2 interpolated the bands from 2189 irreducible k-points. The sums over the Fermi surface are at 300 K, without spin–orbit coupling. The plasma frequency is Drude's, unscreened. All electrons are taken to have one mean free path λ, which isn't calculated. Correlations that make electrons heavier are left out."], "caution": "Some of these results are doubtful; see the notes after them.", "values": {"plasma_frequency_eV": 1.98, "rms_fermi_velocity_1e5_m_per_s": 5.33, "resistivity_times_mean_free_path_1e-16_ohm_m2": 73.3, "lowest_plasma_frequency_eV": 1.42, "highest_plasma_frequency_eV": 2.2, "resistivity_times_mean_free_path_along_best_axis_1e-16_ohm_m2": 59.6, "resistivity_times_mean_free_path_along_worst_axis_1e-16_ohm_m2": 136}, "structure": {"cell": {"a": 4.208, "c": 12.541}, "sites": [["Sr", "2c", 0, 0, 0.2028], ["Ga", "2d", "1/3", "2/3", 0.42], ["Ge", "2d", "1/3", "2/3", 0.0389], ["Ge", "2d", "1/3", "2/3", 0.6345]], "relaxed_in": "r²SCAN", "starting_structure": "a calculated one, made by putting other elements into a structure from the Materials Project or the Crystallography Open Database and relaxing it with the learned potential PET-OMat"}, "ground_state": {"method": "r²SCAN", "program": "dft", "energy_above_hull_meV_per_atom": 30, "magnetic_order": "none"}, "notes_on_the_results": {"notes": ["The plasma frequency is 2.20 eV in the ab plane and 1.42 along c, with a root mean square of 1.98.", "The resistivity times λ is 59.6 × 10⁻¹⁶ Ω m² in the ab plane and 136 along c, with a harmonic mean of 73.3.", "A check of the slopes at some points suggests that the interpolation makes the plasma frequency about 6% too low."]}, "run_times": {"this_property": ["r²SCAN single point with band energies (8 atoms, 288 k-points, bands at 58 k-points): 16 s on 4 vCPUs (Intel Xeon).", "r²SCAN single point with band energies, 8 runs (8 atoms, 288 k-points): from 11 s (bands at 152 k-points) to 1.8 min (bands at 2,189 k-points) on 16 vCPUs (AMD EPYC), summing to 4.3 min.", "BoltzTraP2, band interpolation and Boltzmann transport, 5 runs (8 atoms): from 4 s (4 bands, 58 irreducible k-points) to 31 s (5 bands, 2,189 irreducible k-points) on 4 vCPUs (AMD EPYC), summing to 50 s.", "Together these used 73 vCPU-minutes."]}}